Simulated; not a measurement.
{"formula": "Sr(NO3)2", "space_group": "Pa-3", "property": "pair of antisites", "of": {"defect": "N and O on each other's sites", "charge": 0}, "method": {"name": "r²SCAN supercell, relaxed in a fixed cell", "program": "dft", "known_error": "It wasn't checked against measurement; in our tests larger cells changed it by up to 0.52 eV, and may change it by more where the two atoms aren't neighbours or leave their sites."}, "notes": ["Two nearby atoms of unlike elements, from among N and O, were exchanged in a supercell of 72 atoms that repeats every 11.0 Å, and all atoms were relaxed in the fixed cell.", "Only the neutral defect was calculated, though in a crystal with a gap a charged one may cost less.", "The remaining notes are on the crystal's structure and ground state.", "The gap in r²SCAN is typically 20 to 30% too narrow, by our tests."], "structure": {"cell": {"a": 7.767}, "sites": [["Sr", "4a", 0, 0, 0], ["N", "8c", 0.3412, 0.3412, 0.3412], ["O", "24d", 0.0273, 0.7296, 0.7806]], "relaxed_in": "r²SCAN", "starting_structure": "a measured one from the Crystallography Open Database"}, "values": {"energy_to_exchange_two_nearby_atoms_eV": 7.24}, "ground_state": {"method": "r²SCAN", "program": "dft", "energy_above_hull_meV_per_atom": 0, "magnetic_order": "none"}, "notes_on_the_results": {"notes": ["The pair is N–O (1.25 Å), whose exchange takes 7.24 eV.", "The mean distance to the atoms that were nearest to each site goes from 1.25 to 1.35 Å with O on N's site (1 N and 2 O, which end at 1.19 to 1.43 Å) and from 1.25 to 1.19 Å with N on O's site (1 O).", "The crystal's gap in r²SCAN is 4.40 eV, and the swap leaves 2.0 empty states in it, about 2.8 eV above the valence band. Further empty levels lie down to about 0.2 eV under the conduction band, and its filled levels lie up to about 0.2 eV above the valence band.", "A learned potential (PET-OMat) finds the crystal itself ready to distort, which may be its own error, so DFT started from the undistorted crystal. Other minima weren't looked for, and one may be lower. The relaxation kept any symmetry that the pair has, which may be all that stops its atoms from going back."]}, "run_times": {"this_property": ["The learned potential PET-OMat, relaxations of a supercell with an antisite pair (72 atoms, 1 defect position): 96 s on 16 vCPUs (AMD EPYC).", "r²SCAN relaxation in a fixed cell, 2 runs (72 atoms, 2×2×2 k-mesh): 26 s (6 steps) and 32 s (9 steps) on 16 vCPUs (AMD EPYC).", "r²SCAN single point, 3 runs (72 atoms): from 21 s (16 k-points) to 30 s (2×2×2 k-mesh, spin-polarised) on 16 vCPUs (AMD EPYC), summing to 78 s.", "r²SCAN single point, 2 runs (36 atoms): 11 s (16 k-points) and 12 s (32 k-points) on 4 vCPUs (AMD EPYC).", "Together these used 63 vCPU-minutes.", "Its runs, timed or not, include those on the perfect crystal."]}}